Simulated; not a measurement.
{"formula": "Nb2FeNiSn2", "space_group": "I-42d", "property": "band gap under pressure", "method": {"name": "r²SCAN, from cells of slightly less and more volume with the shape and atoms relaxed, at 0 K", "program": "dft", "known_error": "In our tests of r²SCAN on nine mostly stiff crystals without moments, the gap's dE/d ln V was on average 1.0 eV from the measured one and its dE/dP 7 meV per GPa, though a soft crystal's error per GPa can be many times that."}, "notes": ["The slopes leave out spin–orbit coupling, which can change them.", "The remaining notes are on the crystal's structure and ground state.", "In an intermetallic compound, boride, carbide or silicide of a transition metal, the gap in r²SCAN can be too wide as well as too narrow."], "caution": "Some of these results are doubtful; see the notes after them.", "structure": {"cell": {"a": 5.955, "c": 11.897}, "sites": [["Nb", "8d", 0.2378, 0.25, 0.125], ["Fe", "4a", 0, 0, 0], ["Ni", "4b", 0, 0, 0.5], ["Sn", "8d", 0.745, 0.25, 0.125]], "relaxed_in": "r²SCAN", "starting_structure": "a calculated one from the Open Quantum Materials Database"}, "values": {"gap_slope_with_pressure_meV_per_GPa": 2.8, "gap_slope_with_log_volume_eV": -0.47, "least_direct_gap_slope_with_log_volume_eV": -0.59, "hydrostatic_bulk_modulus_GPa": 164}, "ground_state": {"method": "r²SCAN", "program": "dft", "energy_above_hull_meV_per_atom": 0, "band_gap_eV": 0.54, "band_gap_with_spin_orbit_eV": 0.53, "magnetic_order": "none"}, "notes_on_the_results": {"notes": ["With 2% less and more volume (steps of 0.02 in ln V), and the shape and atoms relaxed, the pressure changes by +3.42 and −3.12 GPa, which is a bulk modulus of 164 GPa. Each 1% of volume changes a by 0.33% and c by 0.33%.", "The r²SCAN gap changes by +9 meV when squeezed and by −10 meV when stretched, so dE/d ln V is −0.47 eV and dE/dP is 2.8 meV per GPa.", "The least direct gap changes by +12 meV when squeezed and by −12 meV when stretched, so its dE/d ln V is −0.59 eV and its dE/dP is 3.6 meV per GPa.", "A slope of under 1 eV in the volume is within the method's error, so even its sign is unsure."]}, "run_times": {"this_property": ["r²SCAN relaxation in a fixed cell, 5 runs (12 atoms, 200 k-points): from 10 s (1 step) to 19 s (4 steps) on 16 vCPUs (AMD EPYC), summing to 66 s.", "r²SCAN single point with band energies, 3 runs (12 atoms, 147 k-points, bands at 41 k-points): 27 to 30 s each on 4 vCPUs (AMD EPYC), summing to 86 s.", "Together these used 23 vCPU-minutes."]}}